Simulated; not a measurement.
{"formula": "SnO", "space_group": "P4/nmm", "property": "lattice thermal conductivity", "of": {"temperature_K": 600}, "method": {"name": "the phonons' Boltzmann equation with three-phonon, four-phonon and isotope scattering but none by electrons, and wave-like tunnelling between branches, on forces from r²SCAN+rVV10", "program": "The DFT code, phono3py 4.13 and FourPhonon 1.3, with our own scripts for the force constants", "known_error": "In our tests near 300 K, some in PBEsol, crystals that were too anharmonic for this method or had imaginary modes came out at 0.3 to 4 times the measured value."}, "notes": ["As calculated, the crystal has no gap, or one of under 0.1 eV. Heat that electrons carry, which is most of a good metal's, is left out, and so is their scattering of phonons.", "Wavevectors q are in the reciprocal axes of the conventional cell.", "The values leave out spin–orbit coupling."], "caution": "Some of these results are doubtful; see the notes after them.", "values": {"conductivity_W_per_m_K": null}, "structure": {"origin_choice": 2, "cell": {"a": 3.794, "c": 4.768}, "sites": [["Sn", "2c", 0.25, 0.25, 0.2403], ["O", "2a", 0.75, 0.25, 0]], "relaxed_in": "r²SCAN+rVV10", "starting_structure": "a measured one from the Crystallography Open Database"}, "ground_state": {"method": "r²SCAN+rVV10", "program": "dft", "energy_above_hull_meV_per_atom": 39, "magnetic_order": "none"}, "notes_on_the_results": {"notes": ["The conductivity isn't settled, since at 600 K the calculated widths of its phonons are on average 9.4% of their frequencies, and we trust this perturbation theory only up to 8%. The fitted force constants give no imaginary phonon.", "The solution itself came to 4.28 W/(m K), as a mean over directions. That and the figures below may be far off, and count as no values. In our tests, crystals that were too anharmonic mostly came out at 0.4 to 0.9 times their measured conductivities, but CuI at 4 times. The force constants were fitted to the forces in 96 randomly displaced supercells, without the long-range forces of Born charges, for which the crystal's gap in r²SCAN+rVV10 is too narrow.", "By direction, the solution came to 5.56 W/(m K) in the plane of a and b, and 1.71 along c. Across weak bonds the value is the least sure: in three layered crystals, other random supercells moved it by 11 to 24%, and the ratio of the best direction to the worst by up to 37%.", "The heat capacity is 2.32 MJ/(m³ K). In displacements as large as classical thermal motion's, the cubic forces are 24% of the harmonic ones. The strongest bonds set that figure, which says little of a loosely held atom. Over all the modes, most of which carry little heat, the phonons' widths are on average 9.4% of their frequencies. Four-phonon collisions make 12% of the scattering of those that carry the heat.", "Half of the heat is carried by phonons below 57 cm⁻¹, and nine tenths below 310, in a spectrum that reaches 532. Half is carried by free paths of over 11 nm, in modes that hold 3.7% of the heat capacity. Half is carried by phonons that are faster than 2.5 km/s, and half by those that live longer than 4.9 ps. These medians follow whichever modes still carry the heat, so more scattering can raise them. Those figures are of the mean over directions. In the worst one, half of the heat is carried by modes that hold 0.44% of the heat capacity, and the carriers' median speed that way is 1.5 km/s and their median lifetime 13 ps. In the best, those are 2.7%, 2.1 km/s and 4.3 ps.", "By frequency, in steps of 50 cm⁻¹ from zero, the shares of the heat are 41, 35, 6, 2, 1, 3, 4 and 3%, with 3% above 400. By branch, counted from the lowest at each wavevector, the first 6 carry 30, 29, 21, 2, 2 and 0%, and the other 6 together 16%.", "These are the 8 modes with the largest shares of the heat on this mesh of 3,757 wavevectors, each with its number of equivalent wavevectors, its frequency, speed and lifetime, and their joint share: branch 2 at q = (1/17, 0, 1/13), ×8, 23 cm⁻¹, 3.2 km/s, 31 ps, 1.7%; branch 2 at q = (1/17, 0, 0), ×4, 19 cm⁻¹, 3.6 km/s, 37 ps, 1.4%; branch 1 at q = (1/17, 0, 0), ×4, 13 cm⁻¹, 2.5 km/s, 74 ps, 1.4%; branch 1 at q = (2/17, 1/17, 1/13), ×16, 23 cm⁻¹, 3.5 km/s, 12 ps, 1.2%; branch 1 at q = (2/17, 1/17, 0), ×8, 21 cm⁻¹, 4.8 km/s, 11 ps, 1.1%; branch 3 at q = (1/17, 0, 1/13), ×8, 25 cm⁻¹, 3.5 km/s, 16 ps, 1.1%; branch 2 at q = (2/17, 1/17, 1/13), ×16, 30 cm⁻¹, 2.2 km/s, 24 ps, 0.9%; branch 2 at q = (2/17, 1/17, 2/13), ×16, 34 cm⁻¹, 2.8 km/s, 15 ps, 0.9%. The modes nearest Γ also stand for the longer waves that the mesh misses, so their shares, and those of the lowest frequencies, depend on the mesh.", "It would be 13% higher without four-phonon scattering, 1% higher with one isotope of each element, and 3% lower by relaxation times, which treat every collision as resisting the flow. Tunnelling between modes gives 7% of it, or 0.29 W/(m K), which is left out of the shares of the heat above. Tunnelling isn't calculated again for any figure in grains, with one isotope or without four-phonon scattering. Our own correction for the longest sound waves, which phono3py's mesh samples poorly, gives 5% of the conductivity. In grains of 100 nm, whose walls scatter every phonon, it is 3.57 W/(m K), or 83% as much.", "At 600 K its phonons are strongly damped. Heat then also shifts their frequencies, which is left out, and can change the value by a third or more.", "A separate calculation of its harmonic spectrum, by frozen waves, found no imaginary mode at its own wavevectors.", "The remaining notes are on the crystal's structure and ground state.", "Only estimates put some other structures of this formula higher, so one may still be lower. They rest partly on a stored DFT result in the DFT code's r²SCAN+rVV10, and partly on structures that a learned potential relaxed, and DFT didn't.", "The ground state's bands, in r²SCAN+rVV10, touch or overlap only slightly, and that functional can close a real gap."]}, "run_times": {"this_property": ["Drawing of randomly displaced supercells: 1 s on 4 vCPUs (AMD EPYC).", "r²SCAN+rVV10 single point, 96 runs: from 10 s (16 atoms, 48 k-points) to 63 s (32 atoms, 3×3×3 k-mesh) on 16 vCPUs, summing to 43 min.", "r²SCAN+rVV10 single point, 4 runs: from 35 s (16 atoms, 45 k-points) to 53 s (32 atoms, 2×2×2 k-mesh) on 4 vCPUs, summing to 3.0 min.", "phono3py and FourPhonon, phonon Boltzmann transport with three-phonon scattering and randomly sampled four-phonon processes, after a fit of force constants to given forces (4 atoms, 3,757 three-phonon q-points): 2.6 min on 16 vCPUs (Intel Xeon).", "Together these used 12 vCPU-hours."]}}